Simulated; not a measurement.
{"formula": "Sr8Ga2Sn", "space_group": "C2/m", "property": "Mössbauer parameters", "of": {"nucleus": "119Sn"}, "method": {"name": "r²SCAN", "program": "dft", "known_error": "In our tests its isomer shifts missed 27 measured ones by 0.12 mm/s on average, and its splittings were typically a quarter off, and too large for tin(II)."}, "notes": ["The parameters are for atoms at rest. Velocities are for the γ ray of 23.87 keV. The splitting has the sign of eQVzz, for the excited level's tabulated quadrupole moment Q of −132 mb (Stone, IAEA, INDC(NDS)-0833, 2021).", "The hyperfine field rests on the calculated magnetic order, leaves out its orbital and dipolar parts, and isn't given as a value. At Sb in Pd₂MnSb it was 15% too large (Phys. Rev. C 13, OSTI 7362589).", "The isomer shift is against CaSnO₃ or SnO₂, from the density at the nucleus by a straight line that is fitted to the measured shifts of 27 sites. How well it ranks similar crystals hasn't been tested.", "Spin–orbit coupling is left out, which can move the gradients at and beside Sn. In our tests it moved some heavy elements' by next to nothing, and Bi's in Bi₂Se₃ by over half.", "The gradients are those of the magnetic state, whose order, uneven filling of the orbitals or slight distortion can give a site a gradient or an asymmetry that the structure's symmetry forbids."], "caution": "The crystal's structure or ground state is in some doubt; see the notes after the results.", "structure": {"cell": {"a": 20.242, "b": 5.641, "c": 7.967, "beta": 108.71}, "sites": [["Sr", "4i", 0.0965, 0, 0.4511], ["Sr", "4i", 0.1717, 0, 0.9668], ["Sr", "4i", 0.295, 0, 0.6807], ["Sr", "4i", 0.4658, 0, 0.209], ["Ga", "4i", 0.3175, 0, 0.2991], ["Sn", "2a", 0, 0, 0]], "relaxed_in": "r²SCAN", "starting_structure": "a calculated one from the Alexandria database"}, "values": {"sites": {"Sn": {"isomer_shift_mm_per_s": 1.98, "quadrupole_splitting_mm_per_s": -0.63, "Vzz_1e21_V_per_m2": 7.63, "asymmetry": 0.03, "Vzz_axis": "at 86° to its shortest bond (to Sr)", "contact_hyperfine_field_T": null}}}, "ground_state": {"method": "r²SCAN", "program": "dft", "energy_above_hull_meV_per_atom": 41, "magnetic_order": "ferromagnetic", "kind_of_order_is_decided_in_this_method": false}, "notes_on_the_results": {"notes": ["At Sn the calculation gives a contact hyperfine field of +17.9 T, counted as positive along the crystal's net spin moment.", "By Löwdin's projections, Sn's valence shell holds 1.36 s and 3.27 p electrons, of which the p orbital along the axis of Vzz holds 1.04 electrons, and the two across it 1.12 each on average. These counts move charge from anions to cations, so they compare only between sites with like neighbours, and to about 0.03 electron. In our tests an imbalance of under 0.2 electron followed the gradient poorly. In a few test crystals an s electron was worth about +3.6 mm/s of shift, and a p electron −0.4.", "The remaining notes are on the crystal's structure and ground state.", "DFT often gives a metal weak moments that the real one lacks, so this one's may not be real."]}, "run_times": {"this_property": ["r²SCAN single point with electric field gradients, 2 runs (11 atoms, spin-polarised): 67 s (243 k-points) and 2.0 min (450 k-points) on 16 vCPUs (AMD EPYC).", "r²SCAN single point (11 atoms, 243 k-points, spin-polarised): 89 s on 16 vCPUs (AMD EPYC).", "Together these used 73 vCPU-minutes."]}}